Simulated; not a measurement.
{"formula": "Cs2CaH2F2", "space_group": "I4/mmm", "property": "refractive index and optical absorption", "method": {"name": "r²SCAN by independent particles, moved to HSE06's gap, without excitons, local fields, phonons or spin–orbit coupling", "program": "dft", "known_error": "In our tests on 54 crystals with direct gaps over 1.2 eV, it missed the refractive index measured below the gap by 3% on average, while Abbe numbers were about a quarter too high, and absorption near the edge was often only half the measured."}, "notes": ["The onsets rest on HSE06's gap, which is too narrow in such halides, and leave out excitons, which lower a real edge and so take back part of that error. In our tests on five, that gap lay from 1.5 eV under the measured edge of absorption to 0.3 above it.", "Coordinates of k are in the reciprocal axes of the conventional cell.", "The remaining notes are on the crystal's structure and ground state.", "The gap in r²SCAN is typically 20 to 30% too narrow, by our tests."], "values": {"refractive_index_at_long_wavelengths": 1.62, "electronic_permittivity": 2.63, "refractive_index_at_589_nm": 1.65, "birefringence_at_long_wavelengths": 0.005, "birefringence_at_589_nm": 0.007, "abbe_number": 29, "onset_of_direct_absorption_at_1_per_μm_eV": 4.62, "onset_above_band_gap_eV": 0.05, "onset_of_direct_absorption_at_10_per_μm_eV": 5.04, "direct_absorption_at_589_nm_per_μm": 0, "efficiency_of_an_ideal_solar_cell_0.5_μm_thick_by_direct_absorption_percent": 0.0}, "structure": {"cell": {"a": 4.535, "c": 15.386}, "sites": [["Cs", "4e", 0, 0, 0.3551], ["Ca", "2a", 0, 0, 0], ["H", "4e", 0, 0, 0.1497], ["F", "4c", 0, 0.5, 0]], "relaxed_in": "r²SCAN", "starting_structure": "a calculated one from the Open Quantum Materials Database"}, "ground_state": {"method": "r²SCAN", "program": "dft", "energy_above_hull_meV_per_atom": 0, "magnetic_order": "none"}, "notes_on_the_results": {"notes": ["Every transition is moved up by 0.63 eV, which makes the least direct gap 4.57 eV, as in HSE06. That is also its band gap.", "The transition across r²SCAN's least direct gap, at a point near k = (0.5, 0, 0), is weak: its Kane energy 2|p|²/m is 0.29 eV, as a mean over polarisations (0.00 across c and 0.88 along c). The first transition at that point whose mean Kane energy is 1 eV or more lies 0.30 eV higher.", "Some polarisation reaches 1 per μm at 4.58 eV, and at 4.68 eV all of them do, a spread of 0.10 eV. By axis, it is first reached at 4.68 eV across c and 4.58 eV along c.", "Up to 12 eV, the mean ε₂, smoothed by 0.1 eV, has 5 peaks, of which the lowest in energy and the most prominent are 2.0 at 5.6 eV, 2.0 at 7.3 eV, 1.4 at 8.3 eV and 1.6 at 10.0 eV."]}, "run_times": {"this_property": ["HSE06 single point with band energies (7 atoms, 32 k-points, bands at 2 k-points): 11 s on 16 vCPUs (Intel Xeon).", "r²SCAN single point with independent-particle optics (7 atoms, 100 k-points, 50-point k-mesh for the optics, 58 bands, k·p interpolation between the k-points): 19 s on 4 vCPUs (Intel Xeon).", "r²SCAN single point with independent-particle optics (7 atoms, 100 k-points, 1 k-point for the optics, 21 empty bands): 7 s on 4 vCPUs (Intel Xeon).", "Together these used 4.7 vCPU-minutes."]}}